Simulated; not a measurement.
{"formula": "SrFeCoSi2", "space_group": "I-4m2", "property": "optical response and colour of a metal", "method": {"name": "r²SCAN", "program": "dft", "known_error": "In our tests on 21 metals, its reflectance near 633 nm missed the measured one by 4 percentage points in the median, but by 19 to 28 in copper, TiN and AuAl₂, and in an earlier test by 38 in VN."}, "notes": ["The spectrum is that of independent particles, without local fields or spin–orbit coupling. The free electrons' damping isn't calculated, but taken as 0.1 eV. The transitions between bands are smeared by 0.1 eV, and their lifetimes, which would smooth peaks and dips, are left out.", "A reflectance is a flat surface's at normal incidence, and the colour is that of its mirror reflection in daylight. They and ε are means over polarisations. The film is free-standing and has that mean ε, and the sunlight is AM1.5G. The sphere is far smaller than the wavelength, and a value for a range is a mean over photon energy. The dip is the lowest clear local minimum from 390 to 750 nm, and its place is only rough.", "These are the figures of the magnetic order that is given, and can change much with that order. The plasma energy and colour can be far off if the moments are false.", "The lowest plasmon is taken as the first energy at which ε₁ rises through zero with an ε₂ under 2, or under 5 if that zero is sharp. The strongest peak of energy loss can lie far higher. Over 8 eV ε₁ often grazes zero, so the plasmon can be many eV wide, and another zero could have counted. Its energy hasn't been tested against measurement.", "The remaining notes are on the crystal's structure and ground state.", "r²SCAN puts the magnetic metals Cr, Fe and Co too low in energy beside many of their compounds, so one that has been made can seem unstable, most of all where that element is among its competing phases.", "r²SCAN can give a metal moments that are too large, or that the real one lacks, and can choose the wrong order."], "caution": "The crystal's structure or ground state is in some doubt; see the notes after the results.", "structure": {"cell": {"a": 4.01, "c": 10.572}, "sites": [["Sr", "2a", 0, 0, 0], ["Fe", "2c", 0, 0.5, 0.25], ["Co", "2d", 0, 0.5, 0.75], ["Si", "4e", 0, 0, 0.3491]], "relaxed_in": "r²SCAN", "starting_structure": "a calculated one from the Alexandria database"}, "values": {"unscreened_plasma_energy_of_free_electrons_eV": 2.88, "least_unscreened_plasma_energy_over_polarisations_eV": 2.79, "polarisation_of_plasmon_and_onset": "none, as they are those of the mean ε", "lowest_plasmon_eV": 15.6, "interband_onset_eV": null, "reflectance_percent": {"450 nm": 38, "550 nm": 42, "633 nm": 40, "650 nm": 42}, "permittivity_at_633_nm": {"ε1": 2.8, "ε2": 11}, "dip_in_reflectance": {"wavelength_nm": 440, "reflectance_percent": 37}, "interband_ε2": {"0.5 eV": 25, "0.75 eV": 22, "1 eV": 18, "1.25 eV": 23, "1.5 eV": 19, "2 eV": 11, "3 eV": 11, "5 eV": 6.9}, "colour_CIELAB": {"L*": 70, "a*": -2, "b*": 2, "C*": 3}, "sunlight_absorbed_by_an_opaque_piece_percent": 54, "daylight_through_a_10_nm_film_percent": 35, "width_of_hyperbolic_range_eV": 0.0, "absorption_of_a_small_sphere_in_water_um2_per_um3": {"400 to 700 nm": 17, "700 to 1350 nm": 6.3}, "mean_interband_ε2_from_800_to_2500_nm": 21}, "ground_state": {"method": "r²SCAN", "program": "dft", "energy_above_hull_meV_per_atom": 108, "magnetic_order": "ferrimagnetic", "kind_of_order_is_decided_in_this_method": false}, "notes_on_the_results": {"notes": ["The free electrons' plasma energy is 2.88 eV (2.8 across c and 3.1 along c). The mean ε₁ first rises through zero at 0.48 eV, but with an ε₂ of 31 that is too damped to count as a plasmon. The lowest zero that is sharp, or has little loss, is the plasmon at 15.60 eV.", "Up to 8 eV, the mean ε₂ of the transitions between bands has local peaks of 27 at 0.6 eV and 23 at 1.2 eV. It is already over 1 at 0.3 eV, the lowest energy that is looked at, so no onset is given. A clear window, in which it stays under 1 just above the plasmon, is looked for only where the plasmon lies under 5 eV.", "At 633 nm, depending on the polarisation, it reflects 41% across c and 38% along c, a contrast of 3 points.", "The absorption of a small sphere of it in water has no strong, clear peak between 0.5 and 5 eV, but rises to 56 μm² per μm³ by 5 eV. The sphere's plasmon needs ε₁ near −3.5 and a small ε₂.", "From 3.21 eV to 4.68 eV, ε₁ is negative for one polarisation and positive for another, and that is the widest of several such stretches. But to count as hyperbolic it has to be larger in size than ε₂ in both, and no such range is 0.05 eV wide. Within that stretch it comes nearest at 3.76 eV, where ε is −1.5 + 8.7i across c and 5.1 + 7.3i along c.", "The remaining notes are on the crystal's structure and ground state.", "The magnetic order is undecided, since the lowest states are too close to rank with confidence."]}, "run_times": {"this_property": ["r²SCAN single point with independent-particle optics (5 atoms, 1,152 k-points, 288-point k-mesh for the optics, 68 bands, k·p interpolation between the k-points, spin-polarised): 91 s on 4 vCPUs (AMD EPYC)."]}}